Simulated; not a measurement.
{"formula": "ZnMn2O4", "space_group": "I4_1/a", "property": "effective masses", "method": {"name": "r²SCAN+U without spin–orbit coupling or phonons, as the bare bands' conductivity masses, averaged over each edge's carriers at 300 K", "program": "The DFT code and BoltzTraP2 26.3.1", "known_error": "We have no test on magnets, whose masses depend strongly on the functional and the U."}, "notes": ["A carrier's mass is the harmonic mean over directions.", "The distance to the next band is the least at one k-point, among the states within 0.1 eV of the edge.", "The moments are held in their order, which a real crystal may have lost at 300 K. Another order, even of nearly the same energy, can halve or double a heavy mass.", "These masses can depend strongly on the U, and with the same U two codes differed by a quarter in one of our tests. Real carriers in such a crystal may hop as small polarons, which are left out.", "Coordinates of k are in the reciprocal axes of the conventional cell.", "The remaining notes are on the crystal's structure and ground state.", "A real form can lie above another if it is made at high pressure or temperature. DFT can also misrank two forms, as r²SCAN puts rutile above anatase, and hcp Co above bcc.", "In our tests on oxides, the gap in r²SCAN with a U missed measured ones by 0.5 eV on average, and was about as often too wide as too narrow.", "r²SCAN+U can choose the wrong magnetic order, or give one to a crystal that really has none."], "caution": "Some of these results are doubtful; see the notes after them.", "structure": {"origin_choice": 2, "cell": {"a": 6.097, "c": 8.07}, "sites": [["Zn", "4a", 0, 0.25, 0.125], ["Mn", "8d", 0, 0, 0.5], ["O", "16f", 0.025, 0.0162, 0.7359]], "relaxed_in": "r²SCAN+U (U = 1.7 eV on Mn)", "starting_structure": "a calculated one from the Materials Project"}, "values": {"electron_mass_mₑ": 1.4, "electron_masses_by_direction_mₑ": {"in the ab plane": 1.3, "along c": 1.8}, "electron_density_of_states_mass_mₑ": 2.5, "effective_density_of_conduction_states_at_300_K_per_cm3": 9.7e+19, "conduction_bottom_at": "near k = (0.1, 0.14, 0.95)", "distance_to_the_next_conduction_band_of_its_spin_eV": 0.3, "hole_mass_mₑ": 2.5, "hole_masses_by_direction_mₑ": {"in the ab plane": 1.8, "along c": 9.4}, "hole_density_of_states_mass_mₑ": 8.2, "effective_density_of_valence_states_at_300_K_per_cm3": 5.9e+20, "valence_top_at": "near k = (0.1, 0.54, 0.04)", "distance_to_the_next_valence_band_of_its_spin_eV": 0.06}, "ground_state": {"method": "r²SCAN+U", "program": "dft", "energy_above_hull_meV_per_atom": 19, "magnetic_order": "antiferromagnetic"}, "notes_on_the_results": {"notes": ["HSE06 puts the conduction bottom at zone-boundary point k = (0, 0, 1), so the electrons' masses may differ from these.", "The gap of these bands, 1.08 eV, is well under HSE06's, 2.45, but HSE06 can overstate the gaps of such compounds, so either may be the nearer.", "The remaining notes are on the crystal's structure and ground state.", "The crystal lies 19 meV per atom above another structure of this formula, a measured one (COD 9012842) in space group I4_1/amd."]}, "run_times": {"this_property": ["r²SCAN+U single point with band energies, 6 runs (14 atoms, 288 k-points, spin-polarised): from 12 s (bands at 2 k-points) to 35 s (bands at 320 k-points) on 16 vCPUs (AMD EPYC), summing to 2.3 min.", "BoltzTraP2, band interpolation and Boltzmann transport (14 atoms, 8 bands, 605 irreducible k-points): 11 s on 4 vCPUs (AMD EPYC).", "Together these used 38 vCPU-minutes."]}}